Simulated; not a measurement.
{"formula": "BaFeSi4O10", "space_group": "P4/ncc", "property": "the elastic constants, and the bulk, shear and Young's moduli, in a hybrid", "method": {"name": "small strains in a hybrid, starting from the crystal as relaxed in r²SCANh", "program": "dft", "run_in": "r²SCANh", "as_run": ["The DFT code strained the relaxed crystal in r²SCANh. Its stresses aren't corrected for its coarse k-mesh, since we make no such correction for a magnetic insulator."], "by_quantity": ["bulk modulus: r²SCANh, Hill's mean"], "in_general": "The crystal is strained slightly along each independent direction, in the hybrid that relaxed it and its own magnetic order. Each cell's atoms are relaxed on a coarse k-mesh, and r²SCAN's change of stress on a fine one corrects for that, except in a magnetic or correlated insulator, or where a strain nearly closes r²SCAN's gap. The moduli are Hill's means at 0 K. The DFT code relaxes the crystal and each strained cell's atoms, and gives the stresses. Our own scripts combine them and fit the constants."}, "notes": ["The DFT code strained the relaxed crystal in r²SCANh. Its stresses aren't corrected for its coarse k-mesh, since we make no such correction for a magnetic insulator."], "structure": {"origin_choice": 2, "cell": {"a": 7.524, "c": 16.165}, "sites": [["Ba", "4b", 0.75, 0.25, 0], ["Fe", "4c", 0.25, 0.25, 0.092], ["Si", "16g", 0.0175, 0.066, 0.3455], ["O", "8f", 0.5286, 0.4714, 0.25], ["O", "16g", 0.0031, 0.2209, 0.8629], ["O", "16g", 0.0249, 0.1133, 0.0904]], "relaxed_in": "r²SCANh", "starting_structure": "a measured one from the Crystallography Open Database"}, "values": {"bulk_modulus_in_GPa": 92, "shear_modulus_in_GPa": 30, "Young's_modulus_in_GPa": 81}, "notes_on_the_results": {"notes": ["Elastic constants in GPa (atoms relaxed under strains of about 1%, x along a and y in the plane of a and b): C₁₁ = 174, C₁₂ = 98.6, C₁₃ = 61.4, C₃₃ = 96.0, C₄₄ = 19.5, C₆₆ = 47.8.", "A polycrystal, by Hill's mean: bulk modulus 91.7 GPa, shear modulus 29.8 GPa, Young's modulus 80.6 GPa, Poisson's ratio 0.35."]}, "run_times": {"this_calculation": ["r²SCANh relaxation in a fixed cell for the elastic constants, 5 runs (64 atoms, 4 k-points, spin-polarised): from 37 s (3 steps) to 2.2 min (7 steps) on 32 vCPUs, summing to 6.5 min."]}}